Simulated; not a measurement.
{"material": "amorphous Hf₀.₇Nb₀.₃O₂.₁₅ on 4H-SiC", "family": "amorphous insulators on GaN and silicon carbide", "design": {"channel": "4H-SiC", "host": "Hf", "guest": "Nb", "share": 0.3, "nitrogen": 0}, "what": "one periodic stack of amorphous Hf₀.₇Nb₀.₃O₂.₁₅ and 4H-SiC(0001), with two interfaces", "formula": "Hf19Nb8C120H24O70Si120", "method": "Quenched from the melt with the learned potential PET-MAD, and partly relaxed in r²SCAN with the channel's inner planes held. The barriers use this stack's line-up, HSE06 edges for the channel, and dielectric-dependent PBE0 edges for the vibrating glass. The channel is two mirrored halves, whose backs are capped with hydrogen and face each other across a gap.", "check_against_measurements": {"summary": "Barriers for holes were compared with 18 photoemission values from three groups, mostly of simple oxides on GaN. A change of insulator within one group's values was 0.63 eV off, against 1.03 eV for predicting no change, but among the metal oxides alone it was hardly better than predicting no change. Barriers for electrons failed the same check (1.6 eV off, no better than no change), and oxynitrides, the interface's own dipole and the other properties are unchecked.", "properties": {"barrier for holes": {"bar": "missed, with an error in a change of 0.63 eV, where 0.5 was allowed and predicting no change gives 1.03", "least_change_taken_as_resolved": "0.65 eV"}}, "failed": {"barrier for electrons": "an error in a change of 1.63 eV, against a bar of 0.50 and 1.60 for predicting no change"}}, "known_limit": "Against 12 measured cases on GaN and SiC, ten of this method's conduction edges were within about 0.8 eV, as often high as low. MgO's was about 3 eV too low, and that of an oxide of Al and Ti 1.5 eV too high. So a change in the barrier for electrons between insulators was no better than predicting none.", "caveats": ["By our own rule, a cell is partly crystallised if its cations' strongest Bragg peak is over half a perfect crystal's. Glassy ones have 0.15 to 0.4 of it, and some lie between.", "The hybrid's gaps of these glasses can miss those of real films by about 2 eV either way. Silica's is 9.9 eV against a measured 8.9 (Afanas'ev and Stesmans, 2000), and MgO's barriers on GaN are 2.3 eV for holes and 0.1 for electrons, against a measured 1.2 and 2.8 (Supardan and colleagues, 2019)."], "against_photoemission": "This very pair wasn't compared. In the check's HfO₂ on 4H-SiC, the insulator's conduction edge over the channel's valence edge is 0.23 eV above one group's measured value, and the barrier for holes is 0.57 eV above one group's measured value. This design may miss by another amount.", "quench_ps": 13.8, "partly_crystallised": false, "strongest_bragg_peak_of_the_cations": 0.326, "barriers_ev": {"electrons": 0.485, "holes": 1.955}, "r2scan_gap_at_one_k_point_ev": 1.159, "largest_force_left_ev_angstrom": 0.132, "structure_from_learned_potential": {"lattice_angstrom": [[9.228, 5.328, 0.0], [-9.228, 5.328, 0.0], [0.0, 0.0, 43.355]], "sites_fractional": [["Si", 0.9982, 0.5019, 0.6331], ["Si", 0.1649, 0.8347, 0.6321], ["Si", 0.9958, 0.9965, 0.6332], ["Si", 0.1574, 0.3308, 0.634], ["Si", 0.3293, 0.673, 0.6334], ["Si", 0.3313, 0.1677, 0.6308], ["Si", 0.4981, 0.5011, 0.6239], ["Si", 0.6633, 0.8364, 0.6306], ["Si", 0.4989, 0.0023, 0.6316], ["Si", 0.6697, 0.3381, 0.6305], ["Si", 0.8342, 0.6682, 0.632], ["Si", 0.8312, 0.1661, 0.6342], ["C", 0.163, 0.6666, 0.6173], ["C", 0.332, 0.0012, 0.6172], ["C", 0.1629, 0.1673, 0.6187], ["C", 0.3292, 0.5007, 0.6199], ["C", 0.4962, 0.8345, 0.6171], ["C", 0.5005, 0.3355, 0.6163], ["C", 0.6661, 0.6684, 0.6175], ["C", 0.8324, 0.0019, 0.6177], ["C", 0.667, 0.169, 0.6177], ["C", 0.834, 0.5031, 0.6172], ["C", 0.998, 0.8335, 0.6172], ["C", 0.9955, 0.3337, 0.6183], ["Si", 0.1658, 0.6668, 0.5742], ["Si", 0.3328, 0.9995, 0.574], ["Si", 0.1649, 0.1662, 0.5746], ["Si", 0.3315, 0.4999, 0.574], ["Si", 0.4988, 0.834, 0.5739], ["Si", 0.5003, 0.3332, 0.5727], ["Si", 0.6675, 0.6675, 0.5731], ["Si", 0.8336, 0.0013, 0.5743], ["Si", 0.6674, 0.1669, 0.5742], ["Si", 0.8345, 0.5008, 0.5739], ["Si", 1.0, 0.8333, 0.5741], ["Si", 0.9986, 0.3328, 0.5747], ["C", 0.1667, 0.5, 0.5596], ["C", 0.3333, 0.8333, 0.5596], ["C", 0.1667, 1.0, 0.5596], ["C", 0.3333, 0.3333, 0.5596], ["C", 0.5, 0.6667, 0.5596], ["C", 0.5, 0.1667, 0.5596], ["C", 0.6667, 0.5, 0.5596], ["C", 0.8333, 0.8333, 0.5596], ["C", 0.6667, 1.0, 0.5596], ["C", 0.8333, 0.3333, 0.5596], ["C", 0.0, 0.6667, 0.5596], ["C", 0.0, 0.1667, 0.5596], ["Si", 0.1667, 0.5, 0.5159], ["Si", 0.3333, 0.8333, 0.5159], ["Si", 0.1667, 1.0, 0.5159], ["Si", 0.3333, 0.3333, 0.5159], ["Si", 0.5, 0.6667, 0.5159], ["Si", 0.5, 0.1667, 0.5159], ["Si", 0.6667, 0.5, 0.5159], ["Si", 0.8333, 0.8333, 0.5159], ["Si", 0.6667, 1.0, 0.5159], ["Si", 0.8333, 0.3333, 0.5159], ["Si", 0.0, 0.6667, 0.5159], ["Si", 0.0, 0.1667, 0.5159], ["C", 0.1667, 0.6667, 0.5014], ["C", 0.3333, 0.0, 0.5014], ["C", 0.1667, 0.1667, 0.5014], ["C", 0.3333, 0.5, 0.5014], ["C", 0.5, 0.8333, 0.5014], ["C", 0.5, 0.3333, 0.5014], ["C", 0.6667, 0.6667, 0.5014], ["C", 0.8333, 0.0, 0.5014], ["C", 0.6667, 0.1667, 0.5014], ["C", 0.8333, 0.5, 0.5014], ["C", 0.0, 0.8333, 0.5014], ["C", 0.0, 0.3333, 0.5014], ["Si", 0.1667, 0.6667, 0.4578], ["Si", 0.3333, 0.0, 0.4578], ["Si", 0.1667, 0.1667, 0.4578], ["Si", 0.3333, 0.5, 0.4578], ["Si", 0.5, 0.8333, 0.4578], ["Si", 0.5, 0.3333, 0.4578], ["Si", 0.6667, 0.6667, 0.4578], ["Si", 0.8333, 0.0, 0.4578], ["Si", 0.6667, 0.1667, 0.4578], ["Si", 0.8333, 0.5, 0.4578], ["Si", 0.0, 0.8333, 0.4578], ["Si", 0.0, 0.3333, 0.4578], ["C", 1.0, 0.5, 0.4435], ["C", 0.1667, 0.8333, 0.4435], ["C", 0.0, 0.0, 0.4435], ["C", 0.1667, 0.3333, 0.4435], ["C", 0.3333, 0.6667, 0.4435], ["C", 0.3333, 0.1667, 0.4435], ["C", 0.5, 0.5, 0.4435], ["C", 0.6667, 0.8333, 0.4435], ["C", 0.5, 1.0, 0.4435], ["C", 0.6667, 0.3333, 0.4435], ["C", 0.8333, 0.6667, 0.4435], ["C", 0.8333, 0.1667, 0.4435], ["Si", 1.0, 0.5, 0.3998], ["Si", 0.1667, 0.8333, 0.3998], ["Si", 0.0, 0.0, 0.3998], ["Si", 0.1667, 0.3333, 0.3998], ["Si", 0.3333, 0.6667, 0.3998], ["Si", 0.3333, 0.1667, 0.3998], ["Si", 0.5, 0.5, 0.3998], ["Si", 0.6667, 0.8333, 0.3998], ["Si", 0.5, 1.0, 0.3998], ["Si", 0.6667, 0.3333, 0.3998], ["Si", 0.8333, 0.6667, 0.3998], ["Si", 0.8333, 0.1667, 0.3998], ["C", 0.1667, 0.6667, 0.3852], ["C", 0.3333, 0.0, 0.3852], ["C", 0.1667, 0.1667, 0.3852], ["C", 0.3333, 0.5, 0.3852], ["C", 0.5, 0.8333, 0.3852], ["C", 0.5, 0.3333, 0.3852], ["C", 0.6667, 0.6667, 0.3852], ["C", 0.8333, 0.0, 0.3852], ["C", 0.6667, 0.1667, 0.3852], ["C", 0.8333, 0.5, 0.3852], ["C", 0.0, 0.8333, 0.3852], ["C", 0.0, 0.3333, 0.3852], ["H", 0.1667, 0.6667, 0.3606], ["H", 0.3333, 0.0, 0.3606], ["H", 0.1667, 0.1667, 0.3606], ["H", 0.3333, 0.5, 0.3606], ["H", 0.5, 0.8333, 0.3606], ["H", 0.5, 0.3333, 0.3606], ["H", 0.6667, 0.6667, 0.3606], ["H", 0.8333, 0.0, 0.3606], ["H", 0.6667, 0.1667, 0.3606], ["H", 0.8333, 0.5, 0.3606], ["H", 0.0, 0.8333, 0.3606], ["H", 0.0, 0.3333, 0.3606], ["Si", 0.0008, 0.5009, 0.9986], ["Si", 0.1646, 0.8392, 0.0006], ["Si", 0.9972, 0.9999, 0.9994], ["Si", 0.1656, 0.3347, 0.0015], ["Si", 0.3315, 0.67, 0.9997], ["Si", 0.3305, 0.1667, 0.0003], ["Si", 0.4973, 0.5052, 0.9977], ["Si", 0.6646, 0.834, 0.9995], ["Si", 0.4998, 0.0084, 0.9983], ["Si", 0.6673, 0.3373, 0.9995], ["Si", 0.833, 0.6666, 0.0004], ["Si", 0.8351, 0.172, 0.9995], ["C", 0.1648, 0.6698, 0.0136], ["C", 0.3324, 0.0023, 0.015], ["C", 0.1641, 0.1654, 0.0145], ["C", 0.3331, 0.504, 0.0144], ["C", 0.4992, 0.838, 0.0131], ["C", 0.4984, 0.3367, 0.0129], ["C", 0.6658, 0.6673, 0.0141], ["C", 0.832, 0.002, 0.0136], ["C", 0.6674, 0.1708, 0.014], ["C", 0.8346, 0.5013, 0.0139], ["C", 0.9972, 0.8347, 0.0148], ["C", 0.0, 0.3371, 0.0152], ["Si", 0.1662, 0.6668, 0.0577], ["Si", 0.3334, 0.0004, 0.0581], ["Si", 0.166, 0.1659, 0.0581], ["Si", 0.3338, 0.5011, 0.0579], ["Si", 0.4999, 0.8344, 0.0574], ["Si", 0.4998, 0.3342, 0.0574], ["Si", 0.6662, 0.6664, 0.0577], ["Si", 0.8332, 0.0003, 0.0576], ["Si", 0.6667, 0.1673, 0.0576], ["Si", 0.8337, 0.4999, 0.0578], ["Si", 0.9994, 0.8337, 0.0582], ["Si", 0.9998, 0.3343, 0.0582], ["C", 0.1667, 0.5, 0.0725], ["C", 0.3333, 0.8333, 0.0725], ["C", 0.1667, 1.0, 0.0725], ["C", 0.3333, 0.3333, 0.0725], ["C", 0.5, 0.6667, 0.0725], ["C", 0.5, 0.1667, 0.0725], ["C", 0.6667, 0.5, 0.0725], ["C", 0.8333, 0.8333, 0.0725], ["C", 0.6667, 1.0, 0.0725], ["C", 0.8333, 0.3333, 0.0725], ["C", 0.0, 0.6667, 0.0725], ["C", 0.0, 0.1667, 0.0725], ["Si", 0.1667, 0.5, 0.1161], ["Si", 0.3333, 0.8333, 0.1161], ["Si", 0.1667, 1.0, 0.1161], ["Si", 0.3333, 0.3333, 0.1161], ["Si", 0.5, 0.6667, 0.1161], ["Si", 0.5, 0.1667, 0.1161], ["Si", 0.6667, 0.5, 0.1161], ["Si", 0.8333, 0.8333, 0.1161], ["Si", 0.6667, 1.0, 0.1161], ["Si", 0.8333, 0.3333, 0.1161], ["Si", 0.0, 0.6667, 0.1161], ["Si", 0.0, 0.1667, 0.1161], ["C", 0.1667, 0.6667, 0.1307], ["C", 0.3333, 0.0, 0.1307], ["C", 0.1667, 0.1667, 0.1307], ["C", 0.3333, 0.5, 0.1307], ["C", 0.5, 0.8333, 0.1307], ["C", 0.5, 0.3333, 0.1307], ["C", 0.6667, 0.6667, 0.1307], ["C", 0.8333, 0.0, 0.1307], ["C", 0.6667, 0.1667, 0.1307], ["C", 0.8333, 0.5, 0.1307], ["C", 0.0, 0.8333, 0.1307], ["C", 0.0, 0.3333, 0.1307], ["Si", 0.1667, 0.6667, 0.1742], ["Si", 0.3333, 0.0, 0.1742], ["Si", 0.1667, 0.1667, 0.1742], ["Si", 0.3333, 0.5, 0.1742], ["Si", 0.5, 0.8333, 0.1742], ["Si", 0.5, 0.3333, 0.1742], ["Si", 0.6667, 0.6667, 0.1742], ["Si", 0.8333, 0.0, 0.1742], ["Si", 0.6667, 0.1667, 0.1742], ["Si", 0.8333, 0.5, 0.1742], ["Si", 0.0, 0.8333, 0.1742], ["Si", 0.0, 0.3333, 0.1742], ["C", 1.0, 0.5, 0.1886], ["C", 0.1667, 0.8333, 0.1886], ["C", 0.0, 0.0, 0.1886], ["C", 0.1667, 0.3333, 0.1886], ["C", 0.3333, 0.6667, 0.1886], ["C", 0.3333, 0.1667, 0.1886], ["C", 0.5, 0.5, 0.1886], ["C", 0.6667, 0.8333, 0.1886], ["C", 0.5, 1.0, 0.1886], ["C", 0.6667, 0.3333, 0.1886], ["C", 0.8333, 0.6667, 0.1886], ["C", 0.8333, 0.1667, 0.1886], ["Si", 1.0, 0.5, 0.2323], ["Si", 0.1667, 0.8333, 0.2323], ["Si", 0.0, 0.0, 0.2323], ["Si", 0.1667, 0.3333, 0.2323], ["Si", 0.3333, 0.6667, 0.2323], ["Si", 0.3333, 0.1667, 0.2323], ["Si", 0.5, 0.5, 0.2323], ["Si", 0.6667, 0.8333, 0.2323], ["Si", 0.5, 1.0, 0.2323], ["Si", 0.6667, 0.3333, 0.2323], ["Si", 0.8333, 0.6667, 0.2323], ["Si", 0.8333, 0.1667, 0.2323], ["C", 0.1667, 0.6667, 0.2468], ["C", 0.3333, 0.0, 0.2468], ["C", 0.1667, 0.1667, 0.2468], ["C", 0.3333, 0.5, 0.2468], ["C", 0.5, 0.8333, 0.2468], ["C", 0.5, 0.3333, 0.2468], ["C", 0.6667, 0.6667, 0.2468], ["C", 0.8333, 0.0, 0.2468], ["C", 0.6667, 0.1667, 0.2468], ["C", 0.8333, 0.5, 0.2468], ["C", 0.0, 0.8333, 0.2468], ["C", 0.0, 0.3333, 0.2468], ["H", 0.1667, 0.6667, 0.2715], ["H", 0.3333, 0.0, 0.2715], ["H", 0.1667, 0.1667, 0.2715], ["H", 0.3333, 0.5, 0.2715], ["H", 0.5, 0.8333, 0.2715], ["H", 0.5, 0.3333, 0.2715], ["H", 0.6667, 0.6667, 0.2715], ["H", 0.8333, 0.0, 0.2715], ["H", 0.6667, 0.1667, 0.2715], ["H", 0.8333, 0.5, 0.2715], ["H", 0.0, 0.8333, 0.2715], ["H", 0.0, 0.3333, 0.2715], ["Nb", 0.9363, 0.0551, 0.8748], ["O", 0.1604, 0.8513, 0.9627], ["Hf", 0.5091, 0.1926, 0.932], ["O", 0.2375, 0.4682, 0.9129], ["O", 0.9908, 0.502, 0.6715], ["O", 0.9142, 0.3696, 0.903], ["Hf", 0.6716, 0.2415, 0.7593], ["O", 0.3333, 0.1267, 0.7248], ["O", 0.2589, 0.7527, 0.845], ["O", 0.6449, 0.7822, 0.9051], ["O", 0.6691, 0.34, 0.9032], ["O", 0.9848, 0.5026, 0.8203], ["O", 0.6634, 0.8215, 0.9618], ["O", 0.267, 0.5789, 0.7948], ["O", 0.6703, 0.3477, 0.9612], ["Hf", 0.4068, 0.9187, 0.873], ["O", 0.8808, 0.167, 0.8479], ["O", 0.0307, 0.6454, 0.9072], ["O", 0.6099, 0.3531, 0.7248], ["O", 0.6701, 0.3493, 0.6684], ["Nb", 0.2902, 0.0007, 0.7561], ["O", 0.4912, 0.522, 0.9602], ["O", 0.1527, 0.5134, 0.7202], ["O", 0.993, 0.9843, 0.9608], ["O", 0.5875, 0.9846, 0.8475], ["O", 0.9903, 0.6845, 0.7168], ["O", 0.346, 0.042, 0.8462], ["Hf", 0.1691, 0.0421, 0.9277], ["O", 0.1778, 0.0082, 0.792], ["O", 0.835, 0.0956, 0.9042], ["Hf", 0.6629, 0.6724, 0.8677], ["O", 0.2614, 0.9329, 0.9083], ["O", 0.8037, 0.8917, 0.8509], ["O", 0.6572, 0.8366, 0.6673], ["O", 0.8372, 0.663, 0.9619], ["O", 0.1649, 0.8334, 0.6693], ["Hf", 0.2873, 0.3493, 0.8849], ["O", 0.5131, 0.0162, 0.6694], ["O", 0.9336, 0.0481, 0.7938], ["O", 0.234, 0.2691, 0.7869], ["O", 0.8277, 0.1595, 0.6726], ["O", 0.7409, 0.6605, 0.7255], ["O", 0.9735, 0.9212, 0.9023], ["O", 0.3504, 0.2121, 0.9056], ["O", 0.2303, 0.437, 0.8469], ["O", 0.0705, 0.9673, 0.74], ["O", 0.2805, 0.8414, 0.737], ["O", 0.4986, 0.0353, 0.9615], ["Hf", 0.7966, 0.5071, 0.7047], ["O", 0.3712, 0.7588, 0.9037], ["O", 0.7711, 0.6335, 0.9054], ["Nb", 0.1783, 0.5694, 0.831], ["O", 0.5189, 0.7826, 0.7236], ["O", 0.7499, 0.1545, 0.7865], ["Hf", 0.2032, 0.7371, 0.931], ["O", 0.4961, 0.5482, 0.7657], ["Nb", 0.0148, 0.3435, 0.705], ["Hf", 0.6628, 0.9689, 0.7001], ["O", 0.3262, 0.6747, 0.9614], ["Hf", 0.5018, 0.1836, 0.6959], ["O", 0.8267, 0.663, 0.6695], ["Hf", 0.8098, 0.8051, 0.9336], ["Nb", 0.0716, 0.1197, 0.7659], ["Hf", 0.014, 0.2998, 0.9329], ["O", 0.6598, 0.8431, 0.7834], ["Hf", 0.7351, 0.0052, 0.8156], ["O", 0.6929, 0.2885, 0.8426], ["O", 0.8556, 0.3608, 0.724], ["Hf", 0.8393, 0.5056, 0.926], ["O", 0.8515, 0.1878, 0.9623], ["O", 0.7269, 0.4308, 0.7824], ["O", 0.7763, 0.6062, 0.8403], ["O", 0.0039, 0.5014, 0.9598], ["O", 0.8011, 0.9265, 0.7239], ["O", 0.3148, 0.682, 0.67], ["Nb", 0.2759, 0.1407, 0.8265], ["O", 0.4814, 0.5195, 0.8913], ["O", 0.5524, 0.0744, 0.9015], ["Hf", 0.7405, 0.2069, 0.8805], ["O", 0.9867, 0.9762, 0.6702], ["Hf", 0.4483, 0.6343, 0.9274], ["Nb", 0.7902, 0.4598, 0.8225], ["Nb", 0.6234, 0.7298, 0.7486], ["O", 0.4628, 0.1153, 0.7772], ["O", 0.1335, 0.3324, 0.6711], ["O", 0.4175, 0.3352, 0.8328], ["O", 0.3581, 0.1865, 0.667], ["O", 0.1597, 0.3273, 0.9647], ["O", 0.3249, 0.1575, 0.9621], ["Hf", 0.3924, 0.4849, 0.8056], ["O", 0.5284, 0.6378, 0.8327], ["O", 0.1006, 0.1913, 0.9082], ["Hf", 0.183, 0.7037, 0.7015], ["O", 0.5985, 0.094, 0.7237], ["Hf", 0.9254, 0.843, 0.7066], ["O", 0.1378, 0.1418, 0.853], ["O", 0.0272, 0.2189, 0.7347]]}, "structure_after_r2scan": {"lattice_angstrom": [[9.228, 5.328, 0.0], [-9.228, 5.328, 0.0], [0.0, 0.0, 43.355]], "sites_fractional": [["Si", 0.0001, 0.4995, 0.6329], ["Si", 0.1652, 0.8323, 0.6327], ["Si", 0.9966, 0.9942, 0.6333], ["Si", 0.1595, 0.3286, 0.6337], ["Si", 0.3311, 0.6706, 0.6331], ["Si", 0.3328, 0.1656, 0.6319], ["Si", 0.4987, 0.4993, 0.6243], ["Si", 0.6642, 0.8335, 0.6311], ["Si", 0.5004, 0.9994, 0.632], ["Si", 0.67, 0.3355, 0.6309], ["Si", 0.8347, 0.6649, 0.632], ["Si", 0.8326, 0.1634, 0.6345], ["C", 0.1645, 0.6655, 0.6175], ["C", 0.3328, 0.9989, 0.6179], ["C", 0.1646, 0.1649, 0.619], ["C", 0.33, 0.4989, 0.6194], ["C", 0.4981, 0.8327, 0.6172], ["C", 0.5008, 0.3334, 0.6168], ["C", 0.667, 0.6664, 0.6176], ["C", 0.833, 0.9994, 0.6179], ["C", 0.6676, 0.1669, 0.6181], ["C", 0.8346, 0.5001, 0.6174], ["C", 0.9988, 0.8313, 0.6175], ["C", 0.9967, 0.3314, 0.6184], ["Si", 0.1661, 0.6667, 0.5743], ["Si", 0.3327, 0.999, 0.5744], ["Si", 0.1653, 0.1655, 0.5748], ["Si", 0.3318, 0.4997, 0.5738], ["Si", 0.4992, 0.8338, 0.5741], ["Si", 0.5002, 0.3329, 0.573], ["Si", 0.6675, 0.6671, 0.5732], ["Si", 0.8336, 0.0008, 0.5745], ["Si", 0.6677, 0.1666, 0.5744], ["Si", 0.8346, 0.5002, 0.574], ["Si", 0.0001, 0.8328, 0.5743], ["Si", 0.9986, 0.3322, 0.5747], ["C", 0.1667, 0.5, 0.5596], ["C", 0.3333, 0.8333, 0.5596], ["C", 0.1667, 1.0, 0.5596], ["C", 0.3333, 0.3333, 0.5596], ["C", 0.5, 0.6667, 0.5596], ["C", 0.5, 0.1667, 0.5596], ["C", 0.6667, 0.5, 0.5596], ["C", 0.8333, 0.8333, 0.5596], ["C", 0.6667, 1.0, 0.5596], ["C", 0.8333, 0.3333, 0.5596], ["C", 0.0, 0.6667, 0.5596], ["C", 0.0, 0.1667, 0.5596], ["Si", 0.1667, 0.5, 0.5159], ["Si", 0.3333, 0.8333, 0.5159], ["Si", 0.1667, 1.0, 0.5159], ["Si", 0.3333, 0.3333, 0.5159], ["Si", 0.5, 0.6667, 0.5159], ["Si", 0.5, 0.1667, 0.5159], ["Si", 0.6667, 0.5, 0.5159], ["Si", 0.8333, 0.8333, 0.5159], ["Si", 0.6667, 1.0, 0.5159], ["Si", 0.8333, 0.3333, 0.5159], ["Si", 0.0, 0.6667, 0.5159], ["Si", 0.0, 0.1667, 0.5159], ["C", 0.1667, 0.6667, 0.5014], ["C", 0.3333, 0.0, 0.5014], ["C", 0.1667, 0.1667, 0.5014], ["C", 0.3333, 0.5, 0.5014], ["C", 0.5, 0.8333, 0.5014], ["C", 0.5, 0.3333, 0.5014], ["C", 0.6667, 0.6667, 0.5014], ["C", 0.8333, 0.0, 0.5014], ["C", 0.6667, 0.1667, 0.5014], ["C", 0.8333, 0.5, 0.5014], ["C", 0.0, 0.8333, 0.5014], ["C", 0.0, 0.3333, 0.5014], ["Si", 0.1667, 0.6667, 0.4578], ["Si", 0.3333, 0.0, 0.4578], ["Si", 0.1667, 0.1667, 0.4578], ["Si", 0.3333, 0.5, 0.4578], ["Si", 0.5, 0.8333, 0.4578], ["Si", 0.5, 0.3333, 0.4578], ["Si", 0.6667, 0.6667, 0.4578], ["Si", 0.8333, 0.0, 0.4578], ["Si", 0.6667, 0.1667, 0.4578], ["Si", 0.8333, 0.5, 0.4578], ["Si", 0.0, 0.8333, 0.4578], ["Si", 0.0, 0.3333, 0.4578], ["C", 1.0, 0.5, 0.4435], ["C", 0.1667, 0.8333, 0.4435], ["C", 0.0, 0.0, 0.4435], ["C", 0.1667, 0.3333, 0.4435], ["C", 0.3333, 0.6667, 0.4435], ["C", 0.3333, 0.1667, 0.4435], ["C", 0.5, 0.5, 0.4435], ["C", 0.6667, 0.8333, 0.4435], ["C", 0.5, 1.0, 0.4435], ["C", 0.6667, 0.3333, 0.4435], ["C", 0.8333, 0.6667, 0.4435], ["C", 0.8333, 0.1667, 0.4435], ["Si", 1.0, 0.5, 0.3998], ["Si", 0.1667, 0.8333, 0.3998], ["Si", 0.0, 0.0, 0.3998], ["Si", 0.1667, 0.3333, 0.3998], ["Si", 0.3333, 0.6667, 0.3998], ["Si", 0.3333, 0.1667, 0.3998], ["Si", 0.5, 0.5, 0.3998], ["Si", 0.6667, 0.8333, 0.3998], ["Si", 0.5, 1.0, 0.3998], ["Si", 0.6667, 0.3333, 0.3998], ["Si", 0.8333, 0.6667, 0.3998], ["Si", 0.8333, 0.1667, 0.3998], ["C", 0.1667, 0.6667, 0.3852], ["C", 0.3333, 0.0, 0.3852], ["C", 0.1667, 0.1667, 0.3852], ["C", 0.3333, 0.5, 0.3852], ["C", 0.5, 0.8333, 0.3852], ["C", 0.5, 0.3333, 0.3852], ["C", 0.6667, 0.6667, 0.3852], ["C", 0.8333, 0.0, 0.3852], ["C", 0.6667, 0.1667, 0.3852], ["C", 0.8333, 0.5, 0.3852], ["C", 0.0, 0.8333, 0.3852], ["C", 0.0, 0.3333, 0.3852], ["H", 0.1667, 0.6667, 0.3606], ["H", 0.3333, 0.0, 0.3606], ["H", 0.1667, 0.1667, 0.3606], ["H", 0.3333, 0.5, 0.3606], ["H", 0.5, 0.8333, 0.3606], ["H", 0.5, 0.3333, 0.3606], ["H", 0.6667, 0.6667, 0.3606], ["H", 0.8333, 0.0, 0.3606], ["H", 0.6667, 0.1667, 0.3606], ["H", 0.8333, 0.5, 0.3606], ["H", 0.0, 0.8333, 0.3606], ["H", 0.0, 0.3333, 0.3606], ["Si", 0.0021, 0.502, 0.9996], ["Si", 0.1662, 0.8363, 0.0009], ["Si", 0.9989, 0.998, 0.9993], ["Si", 0.1665, 0.333, 0.0016], ["Si", 0.3334, 0.6649, 1.0], ["Si", 0.3321, 0.1642, 0.0002], ["Si", 0.4991, 0.5021, 0.9988], ["Si", 0.6684, 0.8331, 1.0], ["Si", 0.501, 0.0034, 0.9995], ["Si", 0.668, 0.3342, 0.0002], ["Si", 0.8334, 0.6643, 0.0009], ["Si", 0.8367, 0.1694, 0.9997], ["C", 0.1681, 0.6689, 0.014], ["C", 0.3334, 0.9999, 0.0151], ["C", 0.1659, 0.1642, 0.0143], ["C", 0.3339, 0.5003, 0.0148], ["C", 0.5006, 0.8342, 0.0132], ["C", 0.4994, 0.3338, 0.0132], ["C", 0.6669, 0.6654, 0.0146], ["C", 0.8346, 0.001, 0.014], ["C", 0.6688, 0.168, 0.0143], ["C", 0.8345, 0.4993, 0.0145], ["C", 0.9988, 0.8329, 0.0147], ["C", 0.001, 0.3361, 0.015], ["Si", 0.1669, 0.6669, 0.0578], ["Si", 0.3333, 0.9999, 0.0582], ["Si", 0.1662, 0.1655, 0.0579], ["Si", 0.3337, 0.5003, 0.0581], ["Si", 0.5001, 0.8335, 0.0574], ["Si", 0.4997, 0.3335, 0.0575], ["Si", 0.6664, 0.6661, 0.0579], ["Si", 0.8338, 0.0002, 0.0577], ["Si", 0.6672, 0.1669, 0.0577], ["Si", 0.8335, 0.4995, 0.058], ["Si", 0.9996, 0.8335, 0.0581], ["Si", 0.9998, 0.334, 0.0581], ["C", 0.1667, 0.5, 0.0725], ["C", 0.3333, 0.8333, 0.0725], ["C", 0.1667, 1.0, 0.0725], ["C", 0.3333, 0.3333, 0.0725], ["C", 0.5, 0.6667, 0.0725], ["C", 0.5, 0.1667, 0.0725], ["C", 0.6667, 0.5, 0.0725], ["C", 0.8333, 0.8333, 0.0725], ["C", 0.6667, 1.0, 0.0725], ["C", 0.8333, 0.3333, 0.0725], ["C", 0.0, 0.6667, 0.0725], ["C", 0.0, 0.1667, 0.0725], ["Si", 0.1667, 0.5, 0.1161], ["Si", 0.3333, 0.8333, 0.1161], ["Si", 0.1667, 1.0, 0.1161], ["Si", 0.3333, 0.3333, 0.1161], ["Si", 0.5, 0.6667, 0.1161], ["Si", 0.5, 0.1667, 0.1161], ["Si", 0.6667, 0.5, 0.1161], ["Si", 0.8333, 0.8333, 0.1161], ["Si", 0.6667, 1.0, 0.1161], ["Si", 0.8333, 0.3333, 0.1161], ["Si", 0.0, 0.6667, 0.1161], ["Si", 0.0, 0.1667, 0.1161], ["C", 0.1667, 0.6667, 0.1307], ["C", 0.3333, 0.0, 0.1307], ["C", 0.1667, 0.1667, 0.1307], ["C", 0.3333, 0.5, 0.1307], ["C", 0.5, 0.8333, 0.1307], ["C", 0.5, 0.3333, 0.1307], ["C", 0.6667, 0.6667, 0.1307], ["C", 0.8333, 0.0, 0.1307], ["C", 0.6667, 0.1667, 0.1307], ["C", 0.8333, 0.5, 0.1307], ["C", 0.0, 0.8333, 0.1307], ["C", 0.0, 0.3333, 0.1307], ["Si", 0.1667, 0.6667, 0.1742], ["Si", 0.3333, 0.0, 0.1742], ["Si", 0.1667, 0.1667, 0.1742], ["Si", 0.3333, 0.5, 0.1742], ["Si", 0.5, 0.8333, 0.1742], ["Si", 0.5, 0.3333, 0.1742], ["Si", 0.6667, 0.6667, 0.1742], ["Si", 0.8333, 0.0, 0.1742], ["Si", 0.6667, 0.1667, 0.1742], ["Si", 0.8333, 0.5, 0.1742], ["Si", 0.0, 0.8333, 0.1742], ["Si", 0.0, 0.3333, 0.1742], ["C", 1.0, 0.5, 0.1886], ["C", 0.1667, 0.8333, 0.1886], ["C", 0.0, 0.0, 0.1886], ["C", 0.1667, 0.3333, 0.1886], ["C", 0.3333, 0.6667, 0.1886], ["C", 0.3333, 0.1667, 0.1886], ["C", 0.5, 0.5, 0.1886], ["C", 0.6667, 0.8333, 0.1886], ["C", 0.5, 1.0, 0.1886], ["C", 0.6667, 0.3333, 0.1886], ["C", 0.8333, 0.6667, 0.1886], ["C", 0.8333, 0.1667, 0.1886], ["Si", 1.0, 0.5, 0.2323], ["Si", 0.1667, 0.8333, 0.2323], ["Si", 0.0, 0.0, 0.2323], ["Si", 0.1667, 0.3333, 0.2323], ["Si", 0.3333, 0.6667, 0.2323], ["Si", 0.3333, 0.1667, 0.2323], ["Si", 0.5, 0.5, 0.2323], ["Si", 0.6667, 0.8333, 0.2323], ["Si", 0.5, 1.0, 0.2323], ["Si", 0.6667, 0.3333, 0.2323], ["Si", 0.8333, 0.6667, 0.2323], ["Si", 0.8333, 0.1667, 0.2323], ["C", 0.1667, 0.6667, 0.2468], ["C", 0.3333, 0.0, 0.2468], ["C", 0.1667, 0.1667, 0.2468], ["C", 0.3333, 0.5, 0.2468], ["C", 0.5, 0.8333, 0.2468], ["C", 0.5, 0.3333, 0.2468], ["C", 0.6667, 0.6667, 0.2468], ["C", 0.8333, 0.0, 0.2468], ["C", 0.6667, 0.1667, 0.2468], ["C", 0.8333, 0.5, 0.2468], ["C", 0.0, 0.8333, 0.2468], ["C", 0.0, 0.3333, 0.2468], ["H", 0.1667, 0.6667, 0.2715], ["H", 0.3333, 0.0, 0.2715], ["H", 0.1667, 0.1667, 0.2715], ["H", 0.3333, 0.5, 0.2715], ["H", 0.5, 0.8333, 0.2715], ["H", 0.5, 0.3333, 0.2715], ["H", 0.6667, 0.6667, 0.2715], ["H", 0.8333, 0.0, 0.2715], ["H", 0.6667, 0.1667, 0.2715], ["H", 0.8333, 0.5, 0.2715], ["H", 0.0, 0.8333, 0.2715], ["H", 0.0, 0.3333, 0.2715], ["Nb", 0.9507, 0.0228, 0.873], ["O", 0.162, 0.8437, 0.9624], ["Hf", 0.5166, 0.1764, 0.9326], ["O", 0.2387, 0.4278, 0.9101], ["O", 0.9974, 0.4999, 0.6713], ["O", 0.9224, 0.3382, 0.9053], ["Hf", 0.6308, 0.2047, 0.7643], ["O", 0.3429, 0.1105, 0.7266], ["O", 0.2868, 0.7221, 0.8446], ["O", 0.6324, 0.7492, 0.905], ["O", 0.681, 0.3145, 0.9042], ["O", 0.9996, 0.4874, 0.8197], ["O", 0.6769, 0.8246, 0.9628], ["O", 0.2826, 0.5525, 0.7929], ["O", 0.6708, 0.3394, 0.9618], ["Hf", 0.4091, 0.8887, 0.876], ["O", 0.8874, 0.1369, 0.8491], ["O", 0.0291, 0.6199, 0.9061], ["O", 0.6143, 0.3366, 0.7267], ["O", 0.6706, 0.3433, 0.669], ["Nb", 0.2659, 0.9695, 0.7552], ["O", 0.4943, 0.5145, 0.9611], ["O", 0.1569, 0.5034, 0.7202], ["O", 0.9977, 0.9847, 0.9604], ["O", 0.5961, 0.9597, 0.8507], ["O", 0.9905, 0.6713, 0.7172], ["O", 0.3436, 0.0021, 0.8469], ["Hf", 0.1744, 0.0154, 0.9285], ["O", 0.1536, 0.9679, 0.7918], ["O", 0.8461, 0.0589, 0.9049], ["Hf", 0.6655, 0.6419, 0.8688], ["O", 0.2625, 0.9038, 0.9085], ["O", 0.8084, 0.8601, 0.8509], ["O", 0.6589, 0.8299, 0.668], ["O", 0.837, 0.6591, 0.9627], ["O", 0.1619, 0.8273, 0.6703], ["Hf", 0.2963, 0.3133, 0.882], ["O", 0.5161, 0.0094, 0.6701], ["O", 0.9367, 0.0476, 0.7938], ["O", 0.2386, 0.2418, 0.7839], ["O", 0.8316, 0.1558, 0.673], ["O", 0.7453, 0.648, 0.7257], ["O", 0.9771, 0.892, 0.9028], ["O", 0.3588, 0.1821, 0.9048], ["O", 0.2387, 0.4045, 0.8443], ["O", 0.0742, 0.9522, 0.7384], ["O", 0.2735, 0.8167, 0.7382], ["O", 0.4994, 0.0234, 0.9625], ["Hf", 0.7978, 0.4924, 0.7054], ["O", 0.358, 0.7229, 0.905], ["O", 0.7692, 0.6121, 0.9071], ["Nb", 0.1932, 0.5424, 0.8291], ["O", 0.525, 0.7768, 0.7256], ["O", 0.7196, 0.1195, 0.7888], ["Hf", 0.1931, 0.7088, 0.9328], ["O", 0.5079, 0.5301, 0.7645], ["Nb", 0.0175, 0.3332, 0.7045], ["Hf", 0.6658, 0.9582, 0.7017], ["O", 0.3254, 0.6563, 0.9617], ["Hf", 0.5063, 0.1736, 0.6961], ["O", 0.8287, 0.6563, 0.6697], ["Hf", 0.8052, 0.7929, 0.9338], ["Nb", 0.0689, 0.1046, 0.7649], ["Hf", 0.0156, 0.255, 0.9316], ["O", 0.6742, 0.8193, 0.785], ["Hf", 0.7357, 0.9826, 0.8173], ["O", 0.715, 0.2674, 0.8451], ["O", 0.864, 0.3536, 0.7216], ["Hf", 0.8426, 0.4881, 0.9268], ["O", 0.8541, 0.1809, 0.9624], ["O", 0.7177, 0.3995, 0.7854], ["O", 0.7854, 0.5737, 0.844], ["O", 0.0083, 0.5175, 0.9613], ["O", 0.8066, 0.9147, 0.7243], ["O", 0.3201, 0.6784, 0.67], ["Nb", 0.2871, 0.1014, 0.8236], ["O", 0.485, 0.4847, 0.8908], ["O", 0.5568, 0.0476, 0.9034], ["Hf", 0.7482, 0.174, 0.883], ["O", 0.9868, 0.9727, 0.6704], ["Hf", 0.4335, 0.5956, 0.926], ["Nb", 0.8033, 0.4353, 0.824], ["Nb", 0.6291, 0.715, 0.749], ["O", 0.4282, 0.0923, 0.7834], ["O", 0.1396, 0.3275, 0.6708], ["O", 0.4192, 0.298, 0.8317], ["O", 0.3611, 0.181, 0.6684], ["O", 0.1609, 0.3271, 0.9646], ["O", 0.3284, 0.1499, 0.9619], ["Hf", 0.4021, 0.4539, 0.8041], ["O", 0.5355, 0.6005, 0.8319], ["O", 0.1122, 0.1592, 0.9061], ["Hf", 0.1801, 0.6874, 0.7005], ["O", 0.5962, 0.0794, 0.7259], ["Hf", 0.9258, 0.8283, 0.7046], ["O", 0.1451, 0.104, 0.8508], ["O", 0.0275, 0.2074, 0.7343]]}, "definitions": "The barrier for holes is the channel's valence edge less the insulator's, and that for electrons is the insulator's conduction edge less the channel's. By our own rule, the glass's valence edge passes over one filled level for every 20 anions, which in oxides usually puts it 0.2 to 0.7 eV under the highest, and with nitrogen can put it further. Its conduction edge passes over up to as many empty levels that are spread over fewer than ten atoms.", "run_times": ["r²SCAN and HSE06 on the channel's crystal (8 atoms): 8 s on 16 vCPUs (Intel Xeon).", "melt, quench and vibrations of the glass with PET-MAD, 6 runs (104 atoms): 2,087 to 2,902 s each on 4 vCPUs (AMD EPYC).", "r²SCAN relaxation of the glass in the DFT code, 6 runs (104 atoms): 132 to 905 s each on 16 vCPUs (AMD EPYC, Intel Xeon).", "levels of the glass in the DFT code, once with HSE06 and twice with dielectric-dependent PBE0, 6 runs (104 atoms): 396 to 592 s each on 16 vCPUs (AMD EPYC, Intel Xeon).", "melt and quench of the insulator on the channel with PET-MAD, 10 runs (265 atoms): 1,234 to 2,702 s each on 16 vCPUs (AMD EPYC, Intel Xeon).", "r²SCAN relaxation of the stack in the DFT code, 10 runs (361 atoms): 233 to 558 s each on 16 vCPUs (AMD EPYC, Intel Xeon)."]}